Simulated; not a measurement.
{"subject": "a clean grain boundary", "material": "Ru (hcp)", "boundary": "(11-29)[1-100] symmetric tilt boundary", "method": "Plane-wave PAW DFT in our DFT code, at 0 K, without vibrations or spin–orbit coupling. The cell is a periodic bicrystal of 108 atoms, with two equivalent boundaries about 12 Å apart. r²SCAN relaxed its atoms (to 0.01 eV/Å, from a shaken start in place of the program's test for saddles) and its third vector, with the other two held at r²SCAN's bulk lattice. The boundary's energy is the bicrystal's excess over the perfect crystal, on the same k-points in the plane. The work of separation is the energy to part one boundary into two faces in the same repeat, so it has no plastic work and no larger reconstruction. The faces are as the cut leaves them, and may keep part of the boundary. r²SCAN relaxed the faces on a coarser mesh, and their energy is on the bicrystal's. The values in PBEsol and RPBE are single points on r²SCAN's structures, scaled evenly to each method's own bulk volume. The bicrystal's mesh has 54 k-points, a Gaussian smearing of 0.15 eV is extrapolated to none, and the smooth cutoff's middle is 450 eV in r²SCAN, 450 eV in PBEsol and 450 eV in RPBE. The search for lower electronic states was on for these energies.", "search": "Potentials only proposed the structures. 623 trials, many with annealing, varied the grains' slide and the boundary's number of atoms, in repeats of up to 2 coincidence cells. Most ran on the learned potential NEP89, and the learned potential PET-MAD ranked the best. The first two searches, which were independent, ended on the same energy. r²SCAN relaxed 5 candidates, and this is the lowest that ended soundly, or the simplest within 0.003 J/m² plus 0.7% of it. The cut is the weakest that the potential found among 111 flat and wavy ones, with the two weakest compared in r²SCAN.", "lab_check": "This sort missed its lab check, of clean boundaries in metals. The median of three of our higher-energy boundaries stood for a polycrystal. The energies were measured hot, and ours are at 0 K. Works of separation are unchecked.", "our_tests": "These are of samples from all our crystals. Of 62 boundaries searched again, about three times as long and from other seeds, 4 fell by 3 to 5% in energy and no other by over 1%. In 30, grains 1.7 times as thick changed the energy by 1.3% on average (at most 6.5%), and the excess volume by 0.03 Å (10% of its mean). Relaxing 13 again, with no symmetry and the program's own tolerances and test for saddles, left 12 within 0.5%, while one grain of the other transformed. On six, VASP's r²SCAN was within 3% of our DFT code's in the work of separation, and in the energy within 4%, or 0.003 J/m² for a twin of 0.02.", "geometry": {"relation": "The upper grain is the lower one turned by 180° about the boundary's normal.", "disorientation_deg": 39, "lower_grain's_directions": {"x": "[1-100]", "y": "[33-6-2]"}, "r²SCAN_lattice_constants_A": [2.704, 2.704, 4.262], "in_series": ["symmetric tilt about [1-100], at 39° (the tilt angle, which is 0° on (0001))"]}, "boundary_energy_J_m2": {"r²SCAN": 2.138, "PBEsol": 2.294, "RPBE": 1.956}, "work_of_separation_J_m2": {"r²SCAN": 4.46, "PBEsol": 4.77, "RPBE": 3.67}, "agreement": "The methods agree on the sign of the boundary's energy, and span 16% of r²SCAN's value. The methods agree on the sign of the work of separation, and span 25% of r²SCAN's value.", "r²SCAN_plain_faces": {"about": "r²SCAN relaxed the perfect crystal's slab, 14 Å thick or more and in its smallest repeat, at the flat cut on this plane that the potential found weakest. Where the grains' planes differ, it's the mean of their two slabs. The work to those faces is the work of that cleaving less the boundary's energy.", "work_of_cleaving_the_perfect_crystal_J_m2": 6.57, "work_of_separation_to_those_faces_J_m2": 4.43}, "r²SCAN_form": {"about": "A bond joins atoms within 3.24 Å. An atom is disturbed if its nearest shells, of twelve or more atoms, lie, as a root mean square, over a tenth of the shortest bond from their places in either grain. A hole's radius is the distance from its middle to the nearest nucleus. Counts are for one boundary.", "excess_volume_A3_per_A2": 0.32, "repeat_in_coincidence_cells": 1, "repeat's_area_A2": 60.4, "the_boundary's_plane_is": "no mirror or glide plane", "disturbed_atoms_per_nm2": 36.4, "net_bonds_missing_per_nm2": 21.5, "bonds_cut_in_separation_per_nm2": 43.1, "shortest_distances_A": {"bicrystal": {"Ru–Ru": 2.37}, "bulk": {"Ru–Ru": 2.64}}, "roomiest_hole's_radius_A": {"bicrystal": 2.17, "bulk": 1.89}}, "r²SCAN_sites": {"about": "The 12 most disturbed of the boundary's unlike sites, and then the bulk's.", "columns": ["element", "height_over_the_boundary_A", "in_each_repeat", "bonds", "shortest_bond_A", "mean_bond_A", "voronoi_volume_A3", "bader_charge_e"], "rows": [["Ru", -1.12, 1, 10, 2.41, 2.66, 14.1, -0.07], ["Ru", -0.07, 1, 9, 2.41, 2.59, 14.1, -0.04], ["Ru", 1.11, 1, 9, 2.49, 2.55, 13.4, -0.04], ["Ru", -0.03, 1, 9, 2.37, 2.57, 13.6, -0.03], ["Ru", -0.35, 1, 11, 2.55, 2.72, 15.1, 0.01], ["Ru", -1.32, 1, 11, 2.63, 2.74, 15.3, 0.0], ["Ru", -0.79, 1, 11, 2.53, 2.67, 14.2, -0.02], ["Ru", 0.02, 1, 11, 2.51, 2.73, 14.8, -0.03], ["Ru", 1.23, 1, 12, 2.52, 2.75, 14.8, 0.0], ["Ru", 2.02, 1, 11, 2.59, 2.67, 14.1, -0.04], ["Ru", -1.21, 1, 12, 2.52, 2.72, 14.2, -0.02], ["Ru", 2.39, 1, 12, 2.6, 2.73, 14.6, 0.0], ["Ru", "bulk", null, 12, 2.64, 2.67, 13.5, 0.0]]}, "r²SCAN_other_forms": [{"repeat_in_coincidence_cells": 1, "boundary_energy_J_m2": 2.202, "excess_volume_A3_per_A2": 0.3}, {"repeat_in_coincidence_cells": 2, "boundary_energy_J_m2": 2.242, "excess_volume_A3_per_A2": 0.3}], "r²SCAN_structure": {"about": "The relaxed bicrystal, in Cartesian Å. One boundary lies at z = 12.39, and the other at about 0.", "cell": [[4.684, 0.0, 0.0], [-2.342, 12.893, 0.0], [0.0, 0.0, 24.781]], "atoms": ["Ru 1.24 8.50 0.02", "Ru -1.20 10.10 0.56", "Ru 0.37 4.39 1.11", "Ru 1.25 11.53 1.15", "Ru 2.66 5.45 1.23", "Ru -1.20 12.66 1.62", "Ru 0.43 6.84 1.85", "Ru 3.53 1.09 2.02", "Ru 2.69 8.14 2.24", "Ru 1.20 2.29 2.39", "Ru 0.39 9.44 2.59", "Ru 3.47 3.60 2.92", "Ru 2.73 10.65 3.07", "Ru 1.21 4.91 3.40", "Ru 0.39 11.97 3.57", "Ru 3.51 6.15 3.82", "Ru 0.39 0.35 4.03", "Ru 1.16 7.46 4.24", "Ru 2.73 1.64 4.43", "Ru -1.16 8.72 4.66", "Ru 0.39 2.89 4.93", "Ru 1.17 10.00 5.10", "Ru 2.75 4.18 5.35", "Ru -1.18 11.26 5.55", "Ru 0.39 5.46 5.81", "Ru 1.17 12.54 6.02", "Ru 2.73 6.75 6.24", "Ru 1.18 0.93 6.46", "Ru 0.39 8.02 6.71", "Ru 3.51 2.19 6.92", "Ru 2.73 9.28 7.15", "Ru 1.17 3.48 7.35", "Ru 0.39 10.56 7.60", "Ru 3.51 4.73 7.81", "Ru -1.93 11.84 8.04", "Ru 1.14 6.04 8.24", "Ru 2.74 0.23 8.49", "Ru -1.16 7.31 8.70", "Ru 0.37 1.49 8.95", "Ru 1.18 8.57 9.18", "Ru 2.78 2.78 9.35", "Ru -1.17 9.87 9.59", "Ru 0.35 4.08 9.83", "Ru 1.22 11.14 10.01", "Ru 2.67 5.28 10.13", "Ru -1.18 12.47 10.47", "Ru 0.45 6.58 10.78", "Ru 3.60 0.86 11.07", "Ru 2.77 7.90 11.18", "Ru 1.24 2.15 11.27", "Ru 0.43 9.15 11.60", "Ru 2.70 10.47 12.05", "Ru 0.33 11.64 12.32", "Ru 3.50 5.43 12.36", "Ru 1.10 4.40 12.41", "Ru 3.54 2.79 12.95", "Ru 1.97 8.50 13.50", "Ru 1.10 1.36 13.55", "Ru -0.32 7.44 13.62", "Ru 3.54 0.23 14.01", "Ru 1.91 6.06 14.24", "Ru -1.18 11.80 14.41", "Ru -0.35 4.75 14.63", "Ru 1.14 10.60 14.78", "Ru 1.95 3.46 14.98", "Ru -1.13 9.29 15.31", "Ru -0.39 2.24 15.46", "Ru 1.14 7.99 15.79", "Ru 1.95 0.92 15.96", "Ru -1.16 6.74 16.21", "Ru 1.95 12.54 16.42", "Ru 1.19 5.43 16.63", "Ru -0.39 11.25 16.82", "Ru 3.50 4.17 17.05", "Ru 1.95 10.00 17.32", "Ru 1.17 2.90 17.49", "Ru -0.40 8.71 17.74", "Ru 3.52 1.64 17.94", "Ru 1.95 7.43 18.20", "Ru 1.17 0.35 18.41", "Ru -0.38 6.15 18.63", "Ru 1.16 11.97 18.85", "Ru 1.96 4.87 19.10", "Ru -1.17 10.71 19.31", "Ru -0.39 3.61 19.54", "Ru 1.17 9.42 19.74", "Ru 1.95 2.34 19.99", "Ru -1.17 8.17 20.20", "Ru 4.27 1.05 20.43", "Ru 1.20 6.85 20.63", "Ru -0.40 12.67 20.88", "Ru 3.50 5.59 21.09", "Ru 1.97 11.40 21.34", "Ru 1.16 4.32 21.57", "Ru -0.44 10.11 21.74", "Ru 3.51 3.03 21.98", "Ru 1.99 8.81 22.22", "Ru 1.12 1.76 22.40", "Ru -0.33 7.62 22.52", "Ru 3.52 0.43 22.86", "Ru 1.89 6.31 23.17", "Ru -1.26 12.03 23.46", "Ru -0.43 4.99 23.57", "Ru 1.10 10.75 23.66", "Ru 1.91 3.74 23.99", "Ru -0.36 2.43 24.44", "Ru 2.01 1.26 24.71", "Ru -1.15 7.46 24.75"]}, "notes_on_the_results": {"doubts": ["In r²SCAN the cleaved cell is spin-polarised."]}, "run_times": ["search for the boundary's low forms, on the learned potential NEP89 (in LAMMPS) and the learned potential PET-MAD, 2 runs: 430 to 479 s each on 16 vCPUs (AMD EPYC).", "r²SCAN relaxation of the bulk, in our DFT code (2 atoms): 21 s on 16 vCPUs (AMD EPYC).", "r²SCAN relaxation of one form of the boundary, with single points of it and of the perfect crystal, in our DFT code, 4 runs (106 to 108 atoms): 645 to 1,069 s each on 16 vCPUs (AMD EPYC, Intel Xeon).", "r²SCAN relaxation of one form of the boundary, with single points of it and of the perfect crystal, in our DFT code (214 atoms): 923 s on 32 vCPUs (AMD EPYC).", "r²SCAN single points of the bicrystal and the perfect crystal, in our DFT code, 2 runs (106 to 108 atoms): 732 to 1,460 s each on 32 vCPUs (AMD EPYC).", "search for the weakest cut, on the learned potential PET-MAD (108 atoms): 210 s on 16 vCPUs (AMD EPYC).", "r²SCAN relaxation and single point of the cleaved cell, in our DFT code, 2 runs (108 atoms): 3,287 to 7,094 s each on 32 vCPUs (AMD EPYC, Intel Xeon).", "PBEsol relaxation of the bulk, in our DFT code (2 atoms): 17 s on 16 vCPUs (AMD EPYC).", "PBEsol single points of the bicrystal and the perfect crystal, in our DFT code (108 atoms): 1,074 s on 16 vCPUs (Intel Xeon).", "PBEsol single point of the cleaved cell, in our DFT code (108 atoms): 789 s on 32 vCPUs (Intel Xeon).", "RPBE relaxation of the bulk, in our DFT code (2 atoms): 17 s on 16 vCPUs (AMD EPYC).", "RPBE single points of the bicrystal and the perfect crystal, in our DFT code (108 atoms): 1,256 s on 16 vCPUs (AMD EPYC).", "RPBE single point of the cleaved cell, in our DFT code (108 atoms): 628 s on 32 vCPUs (AMD EPYC).", "r²SCAN single points of the bicrystal and the perfect crystal, in our DFT code, in which at least one calculation stopped for want of memory: 2,873 s on 32 vCPUs (AMD EPYC).", "r²SCAN single points of the bicrystal and the perfect crystal, in our DFT code (214 atoms): 158 s on one H100.", "search for the perfect crystal's weakest flat cut, on the learned potential PET-MAD (64 atoms): 41 s on 8 vCPUs (AMD EPYC).", "r²SCAN relaxation and single point of the cleaved cell, in our DFT code (64 atoms): 2,345 s on 16 vCPUs (Intel Xeon 6975P-C)."]}